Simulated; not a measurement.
{"formula": "KSb5S8", "space_group": "Pc", "property": "relaxed structure and ground state", "method": {"name": "revPBE", "program": "dft", "in_general": "The crystal is relaxed with density functional theory in a plane-wave PAW code, using revPBE, a GGA functional, with spin. DFT starts from a learned potential's guess (PET-MAD or PET-OMat) where that lies near the starting structure, and from the starting structure too where the guess goes far. A few collinear magnetic orders are tried wherever a moment survives, and the relaxation keeps the starting symmetry unless such an order lowers it. All this is at 0 K, for perfectly ordered crystals, without zero-point energy, spin–orbit coupling, a Hubbard U or long-range dispersion forces."}, "values": {"volume_Å3_per_atom": 36.19, "density_g_per_cm3": 2.96, "formation_energy_eV_per_atom": -0.376, "band_gap_eV": 1.95, "least_direct_gap_eV": 1.97, "magnetic_order": "none"}, "structure": {"cell": {"a": 9.444, "b": 21.517, "c": 14.266, "beta": 135.65}, "sites": [["K", "2a", 0, 0.0539, 0], ["K", "2a", 0.1241, 0.4635, 0.3301], ["Sb", "2a", 0.1031, 0.1091, 0.7343], ["Sb", "2a", 0.3735, 0.2568, 0.291], ["Sb", "2a", 0.409, 0.2564, 0.6292], ["Sb", "2a", 0.5155, 0.3688, 0.1219], ["Sb", "2a", 0.5379, 0.0448, 0.4603], ["Sb", "2a", 0.5728, 0.4825, 0.7701], ["Sb", "2a", 0.7518, 0.1367, 0.355], ["Sb", "2a", 0.8105, 0.2261, 0.0406], ["Sb", "2a", 0.9818, 0.2894, 0.8877], ["Sb", "2a", 1.0694, 0.3619, 0.5868], ["S", "2a", 0.1396, 0.168, 0.2193], ["S", "2a", 0.151, 0.3893, 0.9185], ["S", "2a", 0.1064, 0.0979, 0.5632], ["S", "2a", 0.2033, 0.4712, 0.6345], ["S", "2a", 0.3639, 0.2937, 0.7709], ["S", "2a", 0.4252, 0.246, 0.1484], ["S", "2a", 0.442, 0.0681, 0.9393], ["S", "2a", 0.5531, 0.4038, 0.3055], ["S", "2a", 0.6468, 0.3385, 0.6854], ["S", "2a", 0.5627, 0.0365, 0.2984], ["S", "2a", 0.5833, 0.4877, 0.1092], ["S", "2a", 0.6943, 0.1841, 0.4814], ["S", "2a", 0.7231, 0.1823, 0.8479], ["S", "2a", 0.9838, 0.3219, 0.0608], ["S", "2a", 0.8939, 0.015, 0.6755], ["S", "2a", 1.086, 0.3283, 0.4321]], "relaxed_in": "revPBE", "starting_structure": "a calculated one from the Materials Project", "before_relaxation": {"space_group": "Pc", "cell": {"a": 8.375, "b": 19.658, "c": 12.339, "beta": 131.91}, "sites": [["K", "2a", 0, 0.0506, 0], ["K", "2a", 0.0701, 0.4425, 0.2672], ["Sb", "2a", 0.0694, 0.1277, 0.739], ["Sb", "2a", 0.2727, 0.2591, 0.261], ["Sb", "2a", 0.2852, 0.2284, 0.5671], ["Sb", "2a", 0.4382, 0.3729, 0.059], ["Sb", "2a", 0.4984, 0.0451, 0.4709], ["Sb", "2a", 0.4991, 0.4591, 0.72], ["Sb", "2a", 0.6744, 0.1516, 0.2994], ["Sb", "2a", 0.695, 0.2163, 0.0095], ["Sb", "2a", 0.8708, 0.2893, 0.8156], ["Sb", "2a", 0.9265, 0.3507, 0.5367], ["S", "2a", 0.0456, 0.1606, 0.2173], ["S", "2a", 0.0553, 0.4003, 0.8542], ["S", "2a", 0.0817, 0.1117, 0.5479], ["S", "2a", 0.1004, 0.459, 0.5546], ["S", "2a", 0.2536, 0.2793, 0.734], ["S", "2a", 0.3062, 0.2233, 0.0896], ["S", "2a", 0.4256, 0.0807, 0.9591], ["S", "2a", 0.4696, 0.4059, 0.2628], ["S", "2a", 0.5157, 0.341, 0.6089], ["S", "2a", 0.5184, 0.037, 0.2827], ["S", "2a", 0.5389, 0.4934, 0.0532], ["S", "2a", 0.6364, 0.1969, 0.4676], ["S", "2a", 0.6543, 0.1684, 0.8114], ["S", "2a", 0.8676, 0.3228, 0.0107], ["S", "2a", 0.8795, 0.0176, 0.6876], ["S", "2a", 0.9205, 0.2935, 0.3573]]}}, "notes_on_the_results": {"notes": ["Relaxed KSb₅S₈: space group Pc, 56 atoms in the primitive cell, 36.19 Å³ per atom, 2.96 g/cm³", "Neighbours: K1 has 6 S at 3.33 to 3.76 Å [1 more S at 4.06 Å]. K2 has 6 S at 3.33 to 3.85 Å [1 more S at 4.30 Å]. Sb1, Sb5 and Sb7 have 4 S (3 at 2.45 to 2.55 and 1 at 3.26 to 3.28 Å) [SbS₃ trigonal pyramid; more S from 3.81 Å]. Sb2 and Sb4 have 4 S at 2.42 to 3.00 Å [SbS₄, all to one side, with angles of 83 to 173°; more S from 3.52 Å]. Sb3 has 4 S at 2.48 to 2.80 Å [SbS₄, all to one side, with angles of 86 to 172°]. Sb6, Sb8 and Sb10 have 3 S at 2.43 to 2.53 Å [SbS₃ trigonal pyramid]. Sb9 has 5 S (3 at 2.52 to 2.55 and 2 at 3.10 to 3.16 Å) [SbS₃ trigonal pyramid]. S1, S2, S3, S15 and S16 have 2 Sb at 2.43 to 2.71 Å (89 to 104° apart) and 1 K at 3.35 to 3.61 Å. S4 and S10 have 2 Sb at 2.49 to 2.54 Å (99 to 117° apart) and 2 K at 3.48 to 3.85 Å. S5, S8 and S9 have 2 Sb at 2.48 to 2.53 Å (93 to 100° apart). S6 has 4 Sb (1 at 2.42 and 3 at 2.88 to 3.28 Å). S7 has 2 Sb at 2.49 and 2.54 Å (122° apart). S11 has 2 Sb at 2.45 and 2.68 Å (91° apart) and 2 K at 3.33 and 3.64 Å. S12 has 4 Sb (1 at 2.45, 1 at 2.69 and 2 at 3.26 Å, the nearest two 100° apart). S13 has 3 Sb (1 at 2.43, 1 at 2.80 and 1 at 3.10 Å) and 1 K at 3.33 Å. S14 has 3 Sb (1 at 2.52, 1 at 2.55 and 1 at 3.00 Å, the nearest two 96° apart). The shortest Sb–Sb distance is 3.61 Å.", "DFT ends in this structure both from the starting structure and from a learned potential's guess.", "Formation energy: −0.376 eV per atom, from bcc K (space group Im-3m), rhombohedral Sb (space group R-3m) and orthorhombic S₈ (space group Fddd).", "Magnetism: no moments survive from a start with parallel spins.", "Band gap (revPBE): 1.95 eV, indirect, from a point near k = (0.13, 0, 0.1) to the zone-boundary point k = (0, 0.5, 0). At their nearest, the two edges' k-points lie 0.23 Å⁻¹ apart. The least direct gap is 1.97 eV, at the zone-boundary point k = (0, 0.5, 0). Here k is in the reciprocal axes of the conventional cell."]}, "run_times": {"this_calculation": ["The learned potential PET-MAD, first guess at the structure, which DFT may not use (56 atoms): 15 s on 4 vCPUs (Intel Xeon).", "revPBE single point, 2 runs (56 atoms, 8 k-points, spin-polarised): 27 to 41 s each on 16 vCPUs (AMD EPYC).", "revPBE relaxation, 5 runs (56 atoms): from 19 s (4 k-points, 2 steps) to 2.1 min (8 k-points, 17 steps) on 16 vCPUs, summing to 5.3 min.", "revPBE single point with band energies, 2 runs (56 atoms, 6 k-points): 88 s (bands at 28 k-points) and 2.1 min (bands at 47 k-points) on 16 vCPUs (AMD EPYC).", "Together these used 2.7 vCPU-hours."]}}